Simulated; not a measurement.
{"formula": "K3Y(PO4)2", "space_group": "P-3m1", "property": "phonon spectrum", "method": {"name": "harmonic phonons by finite displacements in r²SCAN", "program": "Our DFT code for the forces and phonopy 4.13 for the interpolation, with our own scripts for the force constants and sums", "known_error": "In our tests of r²SCAN, 11 of 136 crystals with a measured structure had an imaginary mode, and in 7 crystals whose lowest mode was at 20i to 73i cm⁻¹, VASP's lay within 9 cm⁻¹ of it."}, "notes": ["The force constants are from frozen waves at 4 distinct wavevectors, on a superlattice that is at least 11 Å across.", "The LO–TO splitting is from Born charges and ε∞ found by perturbation theory in our DFT code with r²SCAN.", "The optical frequencies at Γ are without the shift of the longitudinal modes.", "The zone's boundary is listed only where a wave doubles the cell.", "The dispersion's lines are in the reciprocal axes of the conventional cell, and run from Γ up to the wave that doubles the primitive cell. A point with * is interpolated, which is least sure for the lowest branches, and can make a real mode imaginary. At ζ = 0 the longitudinal modes have their shift for that direction.", "A negative frequency is an imaginary one.", "The remaining notes are on the crystal's structure and ground state.", "The gap in r²SCAN is typically 20 to 30% too narrow, by our tests."], "caution": "Some of these results are doubtful; see the notes after them.", "values": {"has_imaginary_modes": true, "most_imaginary_frequency_cm-1": -68, "most_imaginary_at": "A", "highest_frequency_cm-1": 1215, "optical_frequencies_at_gamma_cm-1": [20, 20, 27, 27, 104, 104, 120, 125, 137, 144, 152, 152, 169, 169, 179, 192, 192, 225, 228, 228, 271, 386, 386, 407, 407, 534, 557, 576, 576, 577, 577, 953, 953, 954, 954, 966, 994, 1143, 1188], "highest_longitudinal_frequency_at_gamma_cm-1": 1215, "frequencies_at_zone_boundary_cm-1": {"A": [-68, -68, 40, 40, 56, 56, 70, 124, 130, 130, 133, 137, 141, 141, 150, 168, 168, 179, 181, 181, 233, 233, 245, 314, 386, 386, 407, 407, 550, 554, 575, 575, 578, 578, 953, 953, 954, 954, 984, 993, 1188, 1215], "M": [-39, 28, 30, 66, 98, 98, 111, 114, 115, 130, 135, 146, 157, 163, 166, 171, 176, 184, 194, 215, 219, 228, 233, 265, 378, 400, 402, 409, 539, 547, 572, 584, 592, 592, 953, 955, 964, 971, 976, 1097, 1149, 1158], "L": [17, 44, 50, 60, 85, 90, 107, 109, 117, 141, 145, 145, 149, 165, 168, 182, 184, 188, 192, 216, 221, 223, 228, 250, 383, 398, 404, 411, 537, 541, 576, 580, 588, 594, 953, 955, 967, 971, 973, 1080, 1154, 1168]}, "dispersion_cm-1": {"(ζ, 0, 0)": {"ζ = 0": [0, 0, 0, 20, 20, 27, 56, 104, 105, 120, 125, 137, 144, 152, 152, 169, 176, 179, 192, 192, 225, 228, 271, 312, 386, 394, 407, 407, 534, 557, 576, 577, 577, 582, 953, 954, 954, 966, 994, 1074, 1143, 1188], "ζ = 1/4*": [12, 29, 41, 59, 69, 71, 94, 107, 115, 123, 130, 139, 151, 158, 161, 161, 164, 190, 194, 196, 213, 233, 250, 296, 382, 397, 404, 407, 534, 553, 571, 583, 584, 588, 953, 955, 960, 968, 983, 1087, 1144, 1175], "ζ = 1/2": [-39, 28, 30, 66, 98, 98, 111, 114, 115, 130, 135, 146, 157, 163, 166, 171, 176, 184, 194, 215, 219, 228, 233, 265, 378, 400, 402, 409, 539, 547, 572, 584, 592, 592, 953, 955, 964, 971, 976, 1097, 1149, 1158]}, "(ζ, ζ, 0)": {"ζ = 0": [0, 0, 0, 20, 20, 27, 56, 104, 105, 120, 125, 137, 144, 152, 152, 169, 176, 179, 192, 192, 225, 228, 271, 312, 386, 394, 407, 407, 534, 557, 576, 577, 577, 582, 953, 954, 954, 966, 994, 1074, 1143, 1188], "ζ = 1/3*": [-60, 30, 30, 87, 87, 100, 115, 115, 136, 138, 138, 138, 159, 168, 168, 175, 188, 188, 198, 198, 218, 222, 245, 245, 382, 396, 396, 412, 542, 542, 570, 579, 597, 597, 957, 957, 962, 976, 976, 1092, 1152, 1152], "ζ = 1/2": [-39, 28, 30, 66, 98, 98, 111, 114, 115, 130, 135, 146, 157, 163, 166, 171, 176, 184, 194, 215, 219, 228, 233, 265, 378, 400, 402, 409, 539, 547, 572, 584, 592, 592, 953, 955, 964, 971, 976, 1097, 1149, 1158]}, "(0, 0, ζ)": {"ζ = 0": [0, 0, 0, 20, 20, 27, 27, 104, 104, 125, 127, 137, 152, 152, 169, 169, 172, 179, 192, 192, 225, 228, 228, 325, 386, 386, 407, 407, 551, 557, 576, 576, 577, 577, 953, 953, 954, 954, 982, 994, 1188, 1215], "ζ = 1/4*": [-56, -56, 26, 26, 43, 57, 57, 114, 114, 127, 132, 137, 150, 150, 158, 168, 168, 179, 186, 186, 231, 231, 236, 320, 386, 386, 407, 407, 550, 556, 576, 576, 578, 578, 953, 953, 954, 954, 983, 994, 1188, 1215], "ζ = 1/2": [-68, -68, 40, 40, 56, 56, 70, 124, 130, 130, 133, 137, 141, 141, 150, 168, 168, 179, 181, 181, 233, 233, 245, 314, 386, 386, 407, 407, 550, 554, 575, 575, 578, 578, 953, 953, 954, 954, 984, 993, 1188, 1215]}}, "density_of_states": {"bin_width_cm-1": 100, "percent_of_modes": [13, 31, 11, 5, 5, 14, 0, 0, 0, 12, 2, 5, 0], "percent_imaginary": 2.4}, "mean_frequency_cm-1": null, "zero_point_energy_meV_per_atom": null, "vibrational_entropy_J_per_K_mol_atoms": null, "isochoric_heat_capacity_J_per_K_mol_atoms": null}, "structure": {"cell": {"a": 5.657, "c": 7.562}, "sites": [["K", "1a", 0, 0, 0], ["K", "2d", "1/3", "2/3", 0.2819], ["Y", "1b", 0, 0, 0.5], ["P", "2d", "1/3", "2/3", 0.7476], ["O", "2d", "1/3", "2/3", 0.9461], ["O", "6i", 0.1853, 0.8147, 0.6724]], "relaxed_in": "r²SCAN", "starting_structure": "a calculated one, made by putting other elements into a structure from the Materials Project or the Crystallography Open Database and relaxing it with the learned potential PET-OMat"}, "ground_state": {"method": "r²SCAN", "program": "our DFT code", "energy_above_hull_meV_per_atom": 21, "magnetic_order": "none"}, "notes_on_the_results": {"notes": ["There are imaginary modes at 2 of the 4 wavevectors that were calculated. The lowest calculated mode is 68i cm⁻¹ at A. It has 76% of its kinetic energy on O and 22% on K. O moves furthest. So the crystal would distort at 0 K, unless zero-point motion prevents it. Heat can make such a structure stable, which harmonic phonons can't show.", "The sums over the modes don't count as values, since they need every mode to be real. With every imaginary mode, which is 2.4% of all, taken as a real one of the same size, the sums over the zone give a mean frequency of 397 cm⁻¹, a zero-point energy of 73.8 meV per atom, and at 298 K an entropy of 24.5 and a heat capacity of 18.2 J/(K·mol of atoms). The lowest gap in the spectrum runs from 325 to 378 cm⁻¹.", "The remaining notes are on the crystal's structure and ground state.", "The crystal lies 21 meV per atom above another structure of this formula, one built by analogy with a form of K₃HoP₂O₈, in space group P2_1/m."]}, "run_times": {"this_property": ["Our DFT code, r²SCAN single point, 15 runs (14 atoms, 4×4×4 k-mesh): 12 to 22 s each on 4 vCPUs (Intel Xeon), summing to 4.5 min.", "Our DFT code, r²SCAN single point, 34 runs (28 atoms, 32 k-points): 8 to 21 s each on 16 vCPUs (Intel Xeon), summing to 6.6 min.", "Our DFT code, r²SCAN DFPT permittivity and Born charges with their ground state (14 atoms, 48 k-points, further k-points of its own for the field's response): 11 s on 16 vCPUs (Intel Xeon).", "phonopy, phonon spectrum and thermal properties from given force constants (14 atoms): 5 s on 4 vCPUs (AMD EPYC).", "phonopy, phonon density of states from given force constants (14 atoms): 3 s on 4 vCPUs (AMD EPYC).", "phonopy, phonon dispersion from given force constants (14 atoms): 2 s on 4 vCPUs (AMD EPYC).", "Together these used 2.1 vCPU-hours."]}}